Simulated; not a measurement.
{"formula": "CuHg2AlSe4", "space_group": "I-4", "property": "phonon spectrum", "method": {"name": "harmonic phonons by finite displacements in r²SCAN+rVV10", "program": "The DFT code for the forces and phonopy 4.13 for the interpolation, with our own scripts for the force constants and sums", "known_error": "In our tests of r²SCAN on insulators without moments, the highest optical frequency at Γ, without any longitudinal shift, was typically 1.3% from the measured one (91 crystals) and the entropy at 298 K 1.2% (62), with nine in ten within about 6 and 4%, but one soft polar mode was 30% too low."}, "notes": ["The force constants are from frozen waves at 4 distinct wavevectors, on a superlattice that is at least 11 Å across.", "The band gap in r²SCAN+rVV10 is too small for Born charges, so the LO–TO splitting is left out near Γ, and the top of each band of modes may be too low. So may the highest frequency, and any gap between the bands may be too wide or not be real.", "The sums over the modes are given whether or not the crystal survives to each temperature, and leave out anharmonicity and thermal expansion.", "An instability between the calculated wavevectors could be missed, as could a weak one to a uniform strain.", "The Debye temperature is that of a Debye spectrum with the same mean frequency, and can lie far from the usual one, which rests on the sound waves.", "The dispersion's lines are in the reciprocal axes of the conventional cell, and run from Γ up to the wave that doubles the primitive cell. A point with * is interpolated, which is least sure for the lowest branches, and can make a real mode imaginary. Without the LO–TO splitting, its longitudinal modes may be too low at ζ = 0, and any interpolated point is less sure.", "Wavevectors q are in the reciprocal axes of the conventional cell.", "The values leave out spin–orbit coupling.", "The remaining notes are on the crystal's structure and ground state.", "r²SCAN+rVV10 puts Cu's and Ag's filled d levels too high, so such a compound's gap is typically 0.6 to 1.1 eV too narrow, and can close."], "caution": "Some of these results are doubtful; see the notes after them.", "values": {"has_imaginary_modes": false, "highest_frequency_cm-1": 367, "optical_frequencies_at_gamma_cm-1": [27, 27, 38, 45, 71, 71, 126, 126, 134, 165, 165, 165, 167, 170, 188, 188, 200, 202, 337, 337, 357], "frequencies_at_zone_boundary_cm-1": {"q = (0, 0, 1)": [21, 21, 31, 36, 36, 37, 70, 70, 96, 117, 138, 138, 160, 160, 166, 166, 183, 186, 187, 187, 206, 342, 342, 367], "q = (1/2, 1/2, 0)": [23, 23, 30, 30, 36, 43, 68, 69, 106, 122, 135, 137, 152, 157, 158, 166, 180, 186, 188, 197, 209, 337, 349, 366], "q = (1/2, 0, 1/2)": [25, 30, 31, 41, 42, 53, 67, 75, 97, 122, 131, 134, 149, 159, 166, 172, 178, 188, 193, 197, 203, 342, 347, 354]}, "dispersion_cm-1": {"(ζ, 0, 0)": {"ζ = 0": [0, 0, 0, 27, 27, 38, 45, 71, 71, 126, 126, 134, 165, 165, 165, 167, 170, 188, 188, 200, 202, 337, 337, 357], "ζ = 1/4*": [19, 23, 30, 32, 39, 47, 52, 73, 74, 124, 129, 136, 155, 162, 165, 171, 174, 187, 191, 199, 203, 339, 343, 353], "ζ = 1/2*": [22, 30, 33, 37, 45, 57, 65, 75, 93, 123, 131, 135, 148, 160, 165, 172, 178, 187, 194, 196, 204, 343, 349, 351], "ζ = 3/4*": [26, 30, 32, 34, 41, 45, 69, 73, 99, 121, 132, 136, 153, 159, 167, 170, 180, 187, 191, 192, 205, 342, 346, 361], "ζ = 1": [21, 21, 31, 36, 36, 37, 70, 70, 96, 117, 138, 138, 160, 160, 166, 166, 183, 186, 187, 187, 206, 342, 342, 367]}, "(ζ, ζ, 0)": {"ζ = 0": [0, 0, 0, 27, 27, 38, 45, 71, 71, 126, 126, 134, 165, 165, 165, 167, 170, 188, 188, 200, 202, 337, 337, 357], "ζ = 1/8*": [17, 20, 24, 30, 35, 39, 48, 70, 74, 125, 127, 135, 159, 162, 167, 171, 172, 187, 190, 200, 202, 338, 340, 355], "ζ = 1/4*": [22, 27, 29, 33, 40, 49, 60, 71, 83, 123, 130, 138, 152, 159, 165, 171, 174, 185, 194, 199, 204, 340, 345, 355], "ζ = 3/8*": [22, 24, 32, 36, 38, 44, 66, 70, 98, 122, 133, 138, 150, 157, 161, 168, 178, 184, 192, 197, 207, 339, 348, 362], "ζ = 1/2": [23, 23, 30, 30, 36, 43, 68, 69, 106, 122, 135, 137, 152, 157, 158, 166, 180, 186, 188, 197, 209, 337, 349, 366]}, "(0, 0, ζ)": {"ζ = 0": [0, 0, 0, 27, 27, 38, 45, 71, 71, 126, 126, 134, 165, 165, 165, 167, 170, 188, 188, 200, 202, 337, 337, 357], "ζ = 1/4*": [11, 11, 23, 28, 28, 38, 48, 71, 71, 128, 128, 134, 164, 164, 165, 166, 171, 188, 188, 198, 204, 338, 338, 359], "ζ = 1/2*": [19, 19, 30, 30, 31, 38, 64, 70, 70, 131, 132, 132, 162, 162, 163, 167, 175, 188, 188, 194, 205, 340, 340, 362], "ζ = 3/4*": [21, 21, 32, 34, 34, 37, 70, 70, 84, 124, 136, 136, 160, 160, 164, 167, 180, 188, 188, 190, 206, 341, 341, 366], "ζ = 1": [21, 21, 31, 36, 36, 37, 70, 70, 96, 117, 138, 138, 160, 160, 166, 166, 183, 186, 187, 187, 206, 342, 342, 367]}}, "density_of_states": {"bin_width_cm-1": 20, "percent_of_modes": [0, 19, 6, 8, 2, 1, 12, 8, 12, 13, 4, 0, 0, 0, 0, 0, 1, 10, 1]}, "mean_frequency_cm-1": 145, "mean_frequency_by_element_cm-1": {"Cu": 121, "Hg": 58, "Al": 304, "Se": 154}, "debye_temperature_of_the_mean_frequency_K": 277, "widest_gap_cm-1": 128, "branch_groups": [{"branches": 9, "range_cm-1": [0, 106], "kinetic_energy_percent": {"Hg": 55, "Se": 26, "Cu": 16}}, {"branches": 3, "range_cm-1": [117, 139], "kinetic_energy_percent": {"Se": 61, "Hg": 16, "Cu": 15}}, {"branches": 9, "range_cm-1": [147, 209], "kinetic_energy_percent": {"Se": 81, "Cu": 12}}, {"branches": 3, "range_cm-1": [337, 367], "kinetic_energy_percent": {"Al": 82, "Se": 18}}], "zero_point_energy_meV_per_atom": 26.9, "vibrational_free_energy_meV_per_atom": {"50 K": 25, "100 K": 18, "200 K": -9, "298 K": -47, "600 K": -207, "1000 K": -478}, "vibrational_entropy_J_per_K_mol_atoms": {"50 K": 8.9, "100 K": 18.5, "200 K": 32.5, "298 K": 41.6, "600 K": 58.5, "1000 K": 71.2}, "isochoric_heat_capacity_J_per_K_mol_atoms": {"50 K": 10.5, "100 K": 17.4, "200 K": 22.2, "298 K": 23.6, "600 K": 24.6, "1000 K": 24.8}, "isochoric_specific_heat_at_298_K_J_per_g_K": 0.234, "mean_on_site_force_constant_N_per_m": {"Cu": 67, "Hg": 67, "Al": 162, "Se": 130}, "rms_displacement_along_one_axis_at_298_K_Å": {"Cu": 0.143, "Hg": 0.171, "Al": 0.107, "Se": 0.119}, "rms_displacement_along_one_axis_at_0_K_Å": {"Cu": 0.055, "Hg": 0.047, "Al": 0.053, "Se": 0.044}, "rms_displacement_by_axis_at_298_K_Å": {"Cu": {"c": 0.144, "perpendicular to c": 0.143}, "Hg": {"c": 0.183, "perpendicular to c": 0.165}, "Al": {"c": 0.109, "perpendicular to c": 0.107}, "Se": {"c": 0.122, "perpendicular to c": 0.117}}}, "structure": {"cell": {"a": 5.887, "c": 11.466}, "sites": [["Cu", "2a", 0, 0, 0], ["Hg", "2b", 0, 0, 0.5], ["Hg", "2c", 0, 0.5, 0.25], ["Al", "2d", 0, 0.5, 0.75], ["Se", "8g", 0.21, 0.2506, 0.8758]], "relaxed_in": "r²SCAN+rVV10", "starting_structure": "a calculated one from the Alexandria database"}, "ground_state": {"method": "r²SCAN+rVV10", "program": "dft", "energy_above_hull_meV_per_atom": 7, "magnetic_order": "none"}, "notes_on_the_results": {"notes": ["With so small a gap the electrons are smeared by 0.15 eV, as a metal's are, which can put some of them across it.", "The zone's boundary is listed only where a wave doubles the cell. The softest mode there has 82% of its kinetic energy on Hg and 18% on Se, and moves the atoms mostly perpendicular to c. Hg moves furthest."]}, "run_times": {"this_property": ["r²SCAN+rVV10 single point, 59 runs: from 18 s (8 atoms, 576 k-points) to 86 s (16 atoms, 288 k-points) on 16 vCPUs (AMD EPYC), summing to 57 min.", "phonopy, phonon spectrum and thermal properties from given force constants (8 atoms): 2 s on 4 vCPUs (AMD EPYC).", "phonopy, phonon density of states from given force constants (8 atoms): 2 s on 4 vCPUs (AMD EPYC).", "phonopy, phonon dispersion from given force constants (8 atoms): 2 s on 4 vCPUs (AMD EPYC).", "Together these used 15 vCPU-hours."]}}